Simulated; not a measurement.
{"formula": "LaSnSi", "space_group": "Cmcm", "property": "electric field gradients and quadrupole couplings", "method": {"name": "r²SCAN", "program": "dft", "known_error": "In our tests on 74 crystals, 83 quadrupole couplings of various elements lay typically 10% from the measured ones, and within 25% four times in five, though small ones can be far off."}, "notes": ["The gradients are for atoms at rest. Vzz is the tensor's principal value of largest size. A coupling is the size of eQVzz/h, for the isotope's tabulated quadrupole moment Q (Stone, IAEA, INDC(NDS)-0833, 2021).", "Spin–orbit coupling is left out, which can move the gradients at and beside Sn. In our tests it moved some heavy elements' by next to nothing, and Bi's in Bi₂Se₃ by over half."], "caution": "Some of these results are doubtful; see the notes after them.", "structure": {"cell": {"a": 4.319, "b": 18.784, "c": 3.993}, "sites": [["La", "4c", 0, 0.0973, 0.25], ["Sn", "4c", 0, 0.7345, 0.25], ["Si", "4c", 0, 0.4641, 0.25]], "relaxed_in": "r²SCAN", "starting_structure": "a calculated one from the Alexandria database"}, "values": {"sites": {"La": {"Vzz_1e21_V_per_m2": -2.36, "asymmetry": 0.28, "Vzz_axis": "along a", "isotope": "139La", "quadrupole_coupling_size_MHz": 11.8, "highest_NQR_line_MHz": 2.5}, "Sn": {"Vzz_1e21_V_per_m2": -20.6, "asymmetry": 0.51}, "Si": {"Vzz_1e21_V_per_m2": -2.23, "asymmetry": 0.35}}}, "ground_state": {"method": "r²SCAN", "program": "dft", "energy_above_hull_meV_per_atom": 67, "magnetic_order": "none"}, "notes_on_the_results": {"notes": ["At Sn and Si, a coarser mesh of k-points may change the gradient by up to a quarter, or by 0.04 × 10²¹ V/m² where it is small."]}, "run_times": {"this_property": ["r²SCAN single point with electric field gradients, 2 runs (6 atoms): 16 s (1,200 k-points) and 25 s (2,720 k-points) on 16 vCPUs (Intel Xeon)."]}}